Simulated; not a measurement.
{"formula": "Hf2TaZn6", "space_group": "P6/mmm", "property": "orbital make-up of the electronic states", "method": {"name": "r²SCAN, with Löwdin's projections of the states", "program": "our DFT code", "known_error": "In our tests on 61 crystals, our DFT code and VASP agreed within 0.05 eV on a centre and 1 point on a share nine times in ten, but another choice of orbitals often changes a share by 10 to 60% of itself, and typically moves a centre by 0.1 eV, or by 0.3 for an early metal's d and 0.7 for a metal's p."}, "notes": ["Our DFT code projects the states on free atoms' orbitals, made orthogonal by Löwdin's method, and our own script averages over energy, so counts and shares are approximate.", "A shell's centre is the mean energy of the middle 80% of its filled states, over all its element's atoms, and its marks are the means around their 10% and 90% points. Its count includes its share of the bonds, so a formally empty shell has one too.", "In our tests against measurement (in arXiv:1505.05245 and arXiv:2007.11150), r²SCAN put the d states of Zn and Cd 1.6 to 3.2 eV too high.", "Energies are from the Fermi level, and states are counted down to −17 eV. A shell may have gaps between its marks, so its centre is a mean and needn't be a level. Weight in a distant band can pull a mark far out, and the centre too.", "Densities of states are of both spins, and are converged to about 5%, except beside narrow peaks and in dips. Those at the Fermi level are averaged over about 0.1 eV, so beside a steep edge they take in its tail.", "The rest of the states lies in shells that aren't named, such as most elements' outer s, or in no orbital, as between the atoms. Most metals' empty p shells aren't projected on, so their neighbours' counts and shares take in part of that weight.", "These states are calculated without spin–orbit coupling, which would split Hf 5d and Ta 5d."], "values": {"filled_shells": {"Hf 5d": {"electrons_per_atom": 3.7, "centre_eV": -2.07, "lower_mark_eV": -6.2, "upper_mark_eV": -0.2}, "Ta 5d": {"electrons_per_atom": 4.6, "centre_eV": -1.95, "lower_mark_eV": -5.8, "upper_mark_eV": -0.4}, "Zn 3d": {"electrons_per_atom": 9.9, "centre_eV": -7.37, "lower_mark_eV": -7.9, "upper_mark_eV": -6.8}}, "states_at_the_fermi_level_per_eV_per_atom": 0.56, "mean_states_per_eV_per_atom_in_ranges_from_the_fermi_level": {"−1.5 to 0 eV": 0.62, "−0.3 to 0 eV": 0.64, "0 to 0.3 eV": 0.42, "0 to 1.5 eV": 0.36}, "shares_at_the_fermi_level_percent": {"Hf 5d": 57, "Ta 5d": 21, "Zn 3d": 3, "the rest": 19}, "states_at_the_fermi_level_per_eV_per_atom_of_its_element": {"Hf 5d": 1.44, "Ta 5d": 1.07, "Zn 3d": 0.023}}, "structure": {"cell": {"a": 7.363, "c": 3.057}, "sites": [["Hf", "2c", "1/3", "2/3", 0], ["Ta", "1a", 0, 0, 0], ["Zn", "6k", 0.3306, 0, 0.5]], "relaxed_in": "r²SCAN", "starting_structure": "a calculated one from the Alexandria database"}, "ground_state": {"method": "r²SCAN", "program": "our DFT code", "energy_above_hull_meV_per_atom": 66, "magnetic_order": "none"}, "notes_on_the_results": {"notes": ["Within 1.5 eV of the Fermi level the density of states, per eV and atom and averaged over about 0.1 eV, is highest (0.82) at the upper end of that range. Within 1.5 eV of the Fermi level it is lowest (0.25) at +0.80 eV."]}, "run_times": {"this_property": ["Our DFT code, r²SCAN single point with density of states (9 atoms, 432 k-points, 2,541-point k-mesh for the density of states): 14 s on 16 vCPUs (Intel Xeon)."]}}